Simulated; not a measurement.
{"formula": "AlSb", "space_group": "F-43m", "property": "the elastic constants, and the bulk, shear and Young's moduli", "method": {"name": "small strains, starting from the crystal as relaxed in r²SCAN+rVV10", "program": "our DFT code", "run_in": "r²SCAN+rVV10", "as_run": ["Our DFT code strained the relaxed crystal, in r²SCAN+rVV10."], "in_general": "The cell is strained slightly along each independent direction, its atoms are relaxed, and the elastic constants are read from the stresses, in the ground state's own method and magnetic order. The moduli are Hill's means for a dense polycrystal at 0 K. They say how a perfect crystal gives at first, and nothing of when it yields or breaks. Our DFT code, VASP or ABINIT gives the forces and stresses, and our own scripts fit the constants to them. Outside our DFT code they also relax the atoms, and they correct VASP's stress for its cutoff."}, "notes": ["Our DFT code strained the relaxed crystal, in r²SCAN+rVV10."], "values": {"bulk_modulus_in_GPa": 57, "shear_modulus_in_GPa": 32, "Young's_modulus_in_GPa": 82}, "structure": {"cell": {"a": 6.159}, "sites": [["Al", "4a", 0, 0, 0], ["Sb", "4c", 0.25, 0.25, 0.25]], "relaxed_in": "r²SCAN+rVV10", "starting_structure": "a measured one from the Crystallography Open Database"}, "notes_on_the_results": {"notes": ["Elastic constants in GPa (atoms relaxed under strains of about 1%): C₁₁ = 87.2, C₁₂ = 42.4, C₄₄ = 41.2.", "A polycrystal, by Hill's mean: bulk modulus 57.3 GPa, shear modulus 32.3 GPa, Young's modulus 81.5 GPa, Poisson's ratio 0.26."]}, "run_times": {"this_calculation": ["Our DFT code, r²SCAN+rVV10 relaxation in a fixed cell for the elastic constants, 2 runs (2 atoms, 7×7×7 k-mesh, 3 steps): 16 s each on 4 vCPUs (Intel Xeon)."]}}